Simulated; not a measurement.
{"subject": "A step of wet etching: the Ge–Ge bond of GeH₂(GeH₃)–GeH₃, attacked in water by water, helped by ethylenediamine, with 3 further water molecules", "context": "The cluster is a free molecule that stands for one site of germanium, with no lattice to hold it. The etchant is met in amine etchants and strippers. Clusters and etchants are crossed systematically, so this needn't be a workable etch, and one step's rate isn't a film's etch rate.", "cluster_smiles": "[GeH3][GeH2:1][GeH3:2]", "etchant_smiles": "[OH2:3].NCCN", "numbered_atoms": "1 is the centre, 2 leaves it, and 3 or an atom like it attacks. Protons on N, O, S and halogens are free to move, so the names are of the starting forms.", "total_charge": 0, "method": {"search": "A learned potential (OrbMol-v2), with a correction for the solvent that we fitted to DFT, searched at random for the complexes, intermediates and saddles, with protons passing directly or by way of the other molecules. It kept only paths on which the named etchant breaks the named bond, though a water may bind the centre too, and which leave the cluster's other bonds whole. So an attack by another of the molecules, on another bond or on a capping group may be faster. Most of that search ran on a quicker network that we taught to copy the potential, which then refined the lowest. All structures are closed shells, so no path by way of radicals, or of the solid's own electrons and holes, was searched.", "structures_and_vibrations": "B3LYP-D4 in PySCF, in a C-PCM continuum of water with SMD's radii (but at least 2 Å for metals), then converged the lowest candidates, followed each saddle downhill to both its ends by relaxations in short steps, and gave the vibrations, by differences of its forces. Its basis is def2-SVP on H to F, and def2-TZVP on heavier atoms without the main groups' f functions, with diffuse functions on N, chalcogens and halogens. Every structure, vibration and energy here is from DFT or beyond. ", "energies": "Final energies are single points by PySCF, in the def2-TZVPD basis with density fitting, in SMD's continuum of water at 25 °C, with SMD18's radii for Br and I and at least 2 Å for each metal. Elements past Kr have def2's scalar-relativistic core potentials, and there is no other relativity, no spin–orbit coupling and no counterpoise correction. The second continuum is C-PCM, with 1.2 times the van der Waals radii (1.32 Å for H, and at least 2.4 Å for metals) and no surface tensions. The values in a vacuum are on the same structures. There most ions with two or more negative charges don't bind their last electrons, which only the basis holds in. CCSD(T) is a composite estimate of its basis limit in a vacuum, with ωB97M-V's solvation energy added: Hartree–Fock in quadruple zeta, MP2's correlation extrapolated from triple and quadruple zeta (both by PySCF), and Psi4's DLPNO-CCSD(T) less its local MP2 in triple zeta, with its normal cut-offs, but for a tight one on pairs and looser ones on triples. The bases are jun-cc-pV(n+d)Z for H, B to F and Al to Cl, cc-pwCVnZ for the d block, and aug-cc-pwCVnZ less its highest diffuse shell for the heavier p block, with core potentials from Cu on. The d block's outer cores and the heavier p block's d shells are correlated, and other cores are frozen. On 14 small reactions of ours, the local approximation was 0.014 eV (0.6% of their mean size) from canonical CCSD(T) on average, and at most 0.04 eV (3%), and bound every complex a little too weakly.", "charges_and_bond_orders": "Charges, Wiberg's bond orders (both in intrinsic atomic orbitals) and frontier levels are ωB97M-V's in SMD. Atoms are numbered by their lines in that point's own structure, and angles are in degrees.", "free_energies": "A free energy adds to each method's energy the zero-point and thermal terms of a rigid rotor and harmonic oscillator, with Grimme's free-rotor entropy for soft modes, at 1 mol/L. Each state is the lowest arrangement that was found for it, with no symmetry number or entropy of conformers, so values are for one bond. Changes of conformer and of hydrogen bonds, the moves of protons away from an intermediate's centre or within the reactants' and products' complexes, and a metal's uptake of water are all taken to be fast.", "barriers_and_rates": "The barrier is the largest rise in free energy along the path, from the separate reactants, their complex, or any intermediate that is reached before that rise's top. B3LYP-D4, with estimated thermal terms, judges which minima off the path are so reached. But where such a minimum seemed deep enough to raise the barrier, and its way in lay within about 30 kJ/mol of that top, ωB97M-V at 25 °C settles it for all methods. Every method's barrier is along the path that is lowest by ωB97M-V, which needn't be its own lowest. Rates are Eyring's, with no tunnelling or recrossing. The continuum is that of pure water at 25 °C at every temperature, which is a rough stand-in for a hot or concentrated bath, and its own entropy is counted in the energy. Bringing molecules together costs a gas's entropy here, so a barrier from the separate reactants probably grows too fast with temperature, by roughly 15 kJ/mol in 100 K, and these rates give no reliable activation energy."}, "known_errors": "These calculations missed their check against measurements, in every method. On 31 measured rates of molecules in water, ωB97M-V's barriers are 13 kJ/mol (17%) off on average, which is over a hundredfold in rate. It orders 49 of 53 clearly different pairs of molecules' rates rightly, but its differences are about as far off as the measured ones are large. Against 19 etch rates of Si, Ge and their compounds, each taken as one site's barrier, it's 27 kJ/mol (30%) off, and orders only 16 of 21 clear pairs rightly, so it doesn't predict selectivities. Its 22 activation energies are 30 kJ/mol (51%) too low on average. No molecule tested an oxidation, fluoride's attack on Si, or any bond of Si or Ge but Si–O, and nothing tested HfO₂, ZrO₂, a low-k film or any III–V compound but AlN. For bonds of Ge, ωB97M-V rightly makes SiGe slower than Si in TMAH, but with a barrier 40 kJ/mol (46%) too high. That of Ge in H₂O₂ is 57 (83%) too high, which wrongly makes it slower than Si there, though it really etches far faster. Water's own path also runs in such a bath, so a barrier above water's doesn't mean that this etchant slows the step. In our own tests, three new searches in place of the one, with an earlier and less thorough way of following them up, moved 102 barriers by 4 kJ/mol (6%) on average, 13 of them by over 10, and by at most 26. Converging and vibrating the structures again in a triple-zeta basis on every atom moved 21 smaller cases' barriers by 1.2 kJ/mol (1.4%) on average, and by at most 4. The forces leave out the grid's response. Adding it, on a finer grid, moved 34 structures' free energies by 0.3 kJ/mol on average (0.4% of a typical barrier), and by at most 3.", "separate_reactants": {"about": "The zero of every level is the cluster alone at 1 mol/L, and the etchant together with its waters at 1 mol/L, each in the continuum.", "cluster": {"centre": "Ge2", "centre's_charge": 0.15, "centre's_neighbours": [{"atoms": "Ge2–Ge3", "group": "GeH₃, which leaves", "length_ang": 2.437, "bond_order": 0.99, "charge": 0.28}, {"atoms": "Ge2–Ge1", "group": "GeH₃", "length_ang": 2.437, "bond_order": 0.99, "charge": 0.28, "angle_from_the_leaving_atom": 111}, {"atoms": "Ge2–H7", "group": "H", "length_ang": 1.546, "bond_order": 0.97, "charge": -0.08, "angle_from_the_leaving_atom": 110}, {"atoms": "Ge2–H8", "group": "H", "length_ang": 1.546, "bond_order": 0.97, "charge": -0.08, "angle_from_the_leaving_atom": 110}], "highest_filled_eV": -9.348, "lowest_empty_eV": 1.337}, "etchant_with_its_waters": {"molecules": "C₂H₈N₂ + 4 H₂O", "highest_filled_eV": -9.673}}, "mechanism": "direct: no adduct of the new group was found to lie on the path", "lowest_path_found": [{"point": "the reactants' complex", "molecules": "C₂H₈N₂ + Ge₃H₈ + 4 H₂O", "free_energy_at_25_C_kJ_per_mol": {"ωB97M-V": 23.0, "PBE0-D3(BJ)": 20.7, "r²SCAN-D4": 24.3, "LC-ωPBE-D3(BJ)": 19.9, "ωB97M-V in C-PCM": 39.1}, "energy_without_thermal_terms_by_ωB97M-V_kJ_per_mol": -28.7, "centre": "Ge2", "centre's_charge": 0.14, "centre's_neighbours": [{"atoms": "Ge2–Ge3", "group": "GeH₃, which leaves", "length_ang": 2.437, "bond_order": 1.0, "charge": 0.27}, {"atoms": "Ge2–Ge1", "group": "GeH₃", "length_ang": 2.436, "bond_order": 1.0, "charge": 0.27, "angle_from_the_leaving_atom": 111}, {"atoms": "Ge2–H15", "group": "H", "length_ang": 1.546, "bond_order": 0.97, "charge": -0.07, "angle_from_the_leaving_atom": 109}, {"atoms": "Ge2–H16", "group": "H", "length_ang": 1.545, "bond_order": 0.96, "charge": -0.08, "angle_from_the_leaving_atom": 110}]}, {"point": "held point 1", "what": "No lower saddle was found for this part, in which Ge2–O10 forms, Ge2–Ge3 breaks, H22 moves from O9 to N5 and H31 moves from O10 to O9. In its place this is the structure relaxed with Ge2–Ge3 held apart, from which DFT falls to the bonded side when it's let go.", "force_left_on_that_bond_eV_per_ang": 0.1, "free_energy_at_25_C_kJ_per_mol": {"ωB97M-V": 114.6, "PBE0-D3(BJ)": 120.7, "r²SCAN-D4": 119.8, "LC-ωPBE-D3(BJ)": 129.1, "ωB97M-V in C-PCM": 127.9}, "energy_without_thermal_terms_by_ωB97M-V_kJ_per_mol": 60.9, "centre": "Ge2", "centre's_charge": 0.66, "centre's_neighbours": [{"atoms": "Ge2–Ge3", "group": "GeH₃, which leaves", "length_ang": 3.997, "bond_order": 0.06, "charge": -0.43}, {"atoms": "Ge2–Ge1", "group": "GeH₃", "length_ang": 2.439, "bond_order": 0.97, "charge": 0.24, "angle_from_the_leaving_atom": 71}, {"atoms": "Ge2–O10", "group": "OH", "length_ang": 1.861, "bond_order": 0.68, "charge": -0.85, "hydrogen_bonds_accepted": 1, "angle_from_the_leaving_atom": 167}, {"atoms": "Ge2–H15", "group": "H", "length_ang": 1.541, "bond_order": 0.94, "charge": -0.09, "angle_from_the_leaving_atom": 86}, {"atoms": "Ge2–H16", "group": "H", "length_ang": 1.535, "bond_order": 0.95, "charge": -0.09, "angle_from_the_leaving_atom": 71}]}, {"point": "intermediate 1", "what": "an intermediate with the bond broken and a new group on the centre", "molecules": "C₂H₉N₂⁺ + Ge₂H₆O + GeH₃⁻ + 3 H₂O", "free_energy_at_25_C_kJ_per_mol": {"ωB97M-V": 100.7, "PBE0-D3(BJ)": 100.2, "r²SCAN-D4": 101.0, "LC-ωPBE-D3(BJ)": 112.9, "ωB97M-V in C-PCM": 110.1}, "energy_without_thermal_terms_by_ωB97M-V_kJ_per_mol": 48.6, "centre": "Ge2", "centre's_charge": 0.67, "centre's_neighbours": [{"atoms": "Ge2–Ge3", "group": "GeH₃, which leaves", "length_ang": 4.483, "bond_order": 0, "charge": -0.39}, {"atoms": "Ge2–Ge1", "group": "GeH₃", "length_ang": 2.431, "bond_order": 0.98, "charge": 0.27, "angle_from_the_leaving_atom": 141}, {"atoms": "Ge2–O4", "group": "OH", "length_ang": 1.84, "bond_order": 0.71, "charge": -0.82, "hydrogen_bonds_accepted": 2, "angle_from_the_leaving_atom": 41}, {"atoms": "Ge2–H15", "group": "H", "length_ang": 1.543, "bond_order": 0.94, "charge": -0.09, "angle_from_the_leaving_atom": 95}, {"atoms": "Ge2–H16", "group": "H", "length_ang": 1.542, "bond_order": 0.94, "charge": -0.1, "angle_from_the_leaving_atom": 75}]}, {"point": "saddle 1", "what": "Between the two ends of its descents, H21 moves from O4 to Ge3.", "unstable_mode_per_cm": "1338i", "that_mode_mostly_changes": ["O4–H21", "Ge3–H21"], "free_energy_at_25_C_kJ_per_mol": {"ωB97M-V": 129.3, "PBE0-D3(BJ)": 120.0, "r²SCAN-D4": 112.1, "LC-ωPBE-D3(BJ)": 130.3, "ωB97M-V in C-PCM": 131.7}, "energy_without_thermal_terms_by_ωB97M-V_kJ_per_mol": 88.2, "centre": "Ge2", "centre's_charge": 0.66, "centre's_neighbours": [{"atoms": "Ge2–Ge3", "group": "GeH₄, which leaves", "length_ang": 4.252, "bond_order": 0, "charge": -0.04}, {"atoms": "Ge2–Ge1", "group": "GeH₃", "length_ang": 2.439, "bond_order": 0.97, "charge": 0.23, "angle_from_the_leaving_atom": 144}, {"atoms": "Ge2–O4", "group": "O", "length_ang": 1.8, "bond_order": 0.82, "charge": -0.92, "hydrogen_bonds_accepted": 3, "angle_from_the_leaving_atom": 40}, {"atoms": "Ge2–H15", "group": "H", "length_ang": 1.55, "bond_order": 0.92, "charge": -0.12, "angle_from_the_leaving_atom": 98}, {"atoms": "Ge2–H16", "group": "H", "length_ang": 1.549, "bond_order": 0.92, "charge": -0.12, "angle_from_the_leaving_atom": 76}], "other_changing_bonds": [{"atoms": "Ge3–H21", "length_ang": 1.772, "bond_order": 0.63}, {"atoms": "O4–H21", "length_ang": 1.325, "bond_order": 0.32}]}, {"point": "the products' complex", "molecules": "C₂H₈N₂ + Ge₂H₆O + GeH₄ + 3 H₂O", "free_energy_at_25_C_kJ_per_mol": {"ωB97M-V": 40.2, "PBE0-D3(BJ)": 49.4, "r²SCAN-D4": 42.2, "LC-ωPBE-D3(BJ)": 41.1, "ωB97M-V in C-PCM": 49.7}, "energy_without_thermal_terms_by_ωB97M-V_kJ_per_mol": -3.5, "centre": "Ge2", "centre's_charge": 0.68, "centre's_neighbours": [{"atoms": "Ge2–Ge3", "group": "GeH₄, which leaves", "length_ang": 7.554, "bond_order": 0, "charge": 0.38}, {"atoms": "Ge2–Ge1", "group": "GeH₃", "length_ang": 2.439, "bond_order": 0.97, "charge": 0.24}, {"atoms": "Ge2–O4", "group": "OH", "length_ang": 1.823, "bond_order": 0.75, "charge": -0.85, "hydrogen_bonds_accepted": 2}, {"atoms": "Ge2–H15", "group": "H", "length_ang": 1.542, "bond_order": 0.94, "charge": -0.1}, {"atoms": "Ge2–H16", "group": "H", "length_ang": 1.546, "bond_order": 0.93, "charge": -0.11}], "imaginary_modes_counted_as_real_per_cm": ["12i"]}], "barrier": {"at_25_C_kJ_per_mol": {"ωB97M-V": 129.3, "PBE0-D3(BJ)": 120.7, "r²SCAN-D4": 119.8, "LC-ωPBE-D3(BJ)": 130.3, "ωB97M-V in C-PCM": 131.7}, "range_over_the_methods_kJ_per_mol": 11.9, "that_range_as_percent_of_ωB97M-V's_barrier": 9, "by_ωB97M-V_it_runs": "from the separate reactants to saddle 1", "its_parts_by_ωB97M-V_kJ_per_mol": {"energy_in_a_vacuum": 78.0, "the_continuum": 10.2, "zero_point_energy": -10.0, "thermal_enthalpy": 2.0, "minus_T_times_entropy": 49.1}, "the_same_rise_by_the_structures'_B3LYP-D4_kJ_per_mol": 122.4}, "rates": [{"celsius": 25, "barrier_by_ωB97M-V_kJ_per_mol": 129.3, "log10_of_the_rate_per_second_with_1_mol_per_L_of_etchant": {"ωB97M-V": -9.9, "PBE0-D3(BJ)": -8.3, "r²SCAN-D4": -8.2, "LC-ωPBE-D3(BJ)": -10.0, "ωB97M-V in C-PCM": -10.3}, "log10_of_the_dilute_rate_constant_from_the_separate_reactants_by_ωB97M-V_L_per_mol_s": -9.9}, {"celsius": 80, "barrier_by_ωB97M-V_kJ_per_mol": 139.0, "log10_of_the_rate_per_second_with_1_mol_per_L_of_etchant": {"ωB97M-V": -7.7, "PBE0-D3(BJ)": -6.3, "r²SCAN-D4": -6.2, "LC-ωPBE-D3(BJ)": -7.8, "ωB97M-V in C-PCM": -8.1}}], "net_reaction": {"about": "That bond's reaction with the neutral reagent, between separate molecules in the continuum with no explicit water, each at 1 mol/L but for water, which is pure. Against eight measured equilibria, ωB97M-V's net reactions are 28 kJ/mol (109%) too favourable for the four in which HF replaces a borate's OH, and 6 (47%) off on average for the rest.", "smiles": "O + [GeH3][GeH2][GeH3] >> [GeH4] + [OH][GeH2][GeH3]", "free_energy_at_25_C_kJ_per_mol": {"ωB97M-V": 8.3, "PBE0-D3(BJ)": 20.3, "r²SCAN-D4": 10.3, "LC-ωPBE-D3(BJ)": 12.8, "CCSD(T)": 15.0, "ωB97M-V in C-PCM": 9.5}, "energy_without_thermal_terms_by_ωB97M-V_kJ_per_mol": 27.6}, "starts_in_the_search": 9652, "series": ["Ge–GeH₃, with H or GeH₃ on the centre, in which what changes is the number of GeH₃ groups on the centre", "Ge(GeH₃)–GeH₃, with H or OH on the centre, in which what changes is the number of OH groups on the centre", "Ge(GeH₃)–GeH₃, with H or F on the centre, in which what changes is the number of F groups on the centre", "MH₂ with two M′H₃ groups, one of which leaves, in which what changes is the elements M and M′", "GeH₂(GeH₃)–GeH₃ with each etchant"], "structures_ang": {"the separate cluster": ["Ge 0.078 -1.775 1.013", "Ge -0.942 0.286 0.205", "Ge 0.616 1.564 -1.163", "H 1.325 -1.458 1.865", "H -0.905 -2.591 1.881", "H 0.518 -2.656 -0.175", "H -2.202 -0.053 -0.624", "H -1.400 1.145 1.406", "H -0.028 2.865 -1.689", "H 1.074 0.728 -2.376", "H 1.867 1.945 -0.344"], "the reactants' complex": ["Ge -0.298 -4.007 -0.443", "Ge -0.388 -2.128 -1.990", "Ge -2.432 -0.836 -1.690", "O -0.297 -0.647 1.859", "N 0.365 1.615 -0.754", "C -0.576 2.710 -0.484", "C -0.775 2.954 1.006", "N -1.450 1.824 1.665", "O 3.211 -2.433 -0.073", "O 2.796 1.906 0.407", "O 2.442 -0.512 1.720", "H -0.193 -3.511 1.013", "H -1.581 -4.856 -0.567", "H 0.911 -4.922 -0.731", "H -0.338 -2.659 -3.441", "H 0.852 -1.228 -1.793", "H -2.407 0.466 -2.518", "H -3.648 -1.672 -2.143", "H -2.636 -0.459 -0.210", "H -0.651 -1.184 1.134", "H -0.710 0.269 1.742", "H -0.001 0.731 -0.398", "H 0.471 1.485 -1.762", "H -0.169 3.630 -0.934", "H -1.563 2.531 -0.954", "H -1.343 3.895 1.124", "H 0.204 3.101 1.491", "H -2.380 1.693 1.260", "H -1.605 2.044 2.651", "H 2.922 -1.734 0.567", "H 2.577 -2.365 -0.803", "H 1.884 1.845 -0.040", "H 2.725 2.653 1.020", "H 2.623 0.361 1.296", "H 1.455 -0.561 1.772"], "held point 1": ["Ge 2.195 -2.123 -0.264", "Ge 1.147 -1.415 -2.350", "Ge -1.602 -3.199 -0.063", "O -1.466 -0.466 2.501", "N 0.386 1.345 0.196", "C -0.611 2.218 -0.479", "C -1.964 2.217 0.213", "N -2.524 0.864 0.331", "O 2.808 1.606 -1.217", "O 2.344 -0.251 -3.171", "O 0.511 1.313 3.043", "H 2.091 -3.645 -0.062", "H 3.690 -1.735 -0.328", "H 1.560 -1.406 0.941", "H 0.877 -2.547 -3.361", "H -0.070 -0.491 -2.202", "H -3.067 -2.638 0.292", "H -2.016 -4.732 0.194", "H -1.060 -3.003 1.444", "H -1.836 -0.041 1.667", "H -1.249 -1.378 2.231", "H 1.321 1.425 -0.272", "H 0.495 1.560 1.211", "H -0.699 1.862 -1.516", "H -0.201 3.236 -0.497", "H -2.615 2.900 -0.361", "H -1.864 2.640 1.226", "H -2.560 0.407 -0.584", "H -3.492 0.920 0.655", "H 3.568 1.292 -0.705", "H 2.717 0.957 -1.961", "H 3.170 -0.703 -3.408", "H 0.107 0.358 0.146", "H -0.200 0.626 2.953", "H 0.108 2.030 3.555"], "intermediate 1": ["Ge -0.987 3.268 1.483", "Ge -2.192 1.174 1.215", "Ge -1.512 -3.187 0.428", "O -0.905 -0.109 1.499", "N 0.224 -1.304 -2.984", "C -0.374 -0.110 -2.369", "C 0.660 0.746 -1.650", "N 1.167 0.104 -0.408", "O 2.728 1.761 1.351", "O 1.837 -2.640 -1.215", "O 1.132 0.498 3.191", "H -1.926 4.453 1.185", "H -0.467 3.394 2.928", "H 0.207 3.317 0.513", "H -3.300 0.940 2.262", "H -2.751 0.938 -0.203", "H -2.349 -4.488 0.841", "H -0.117 -3.980 0.316", "H -1.837 -3.312 -1.135", "H 1.588 -0.827 -0.590", "H -1.214 -1.041 1.288", "H 0.789 -1.036 -3.793", "H -0.512 -1.917 -3.340", "H -1.142 -0.435 -1.650", "H -0.877 0.535 -3.110", "H 0.212 1.705 -1.358", "H 1.522 0.954 -2.302", "H 0.390 -0.031 0.280", "H 1.868 0.703 0.076", "H 2.367 2.649 1.206", "H 2.175 1.384 2.081", "H 1.242 -3.169 -0.653", "H 1.229 -2.246 -1.915", "H 0.774 1.064 3.891", "H 0.349 0.247 2.637"], "saddle 1": ["Ge -1.025 3.295 1.392", "Ge -2.116 1.118 1.262", "Ge -1.483 -2.996 0.391", "O -0.852 -0.152 1.437", "N 0.244 -1.336 -2.908", "C -0.385 -0.125 -2.360", "C 0.620 0.783 -1.666", "N 1.135 0.197 -0.401", "O 2.615 1.891 1.438", "O 1.969 -2.550 -1.161", "O 1.048 0.464 3.176", "H -2.040 4.446 1.217", "H -0.334 3.473 2.760", "H 0.051 3.437 0.296", "H -3.164 0.945 2.390", "H -2.828 0.913 -0.099", "H -2.531 -3.909 1.125", "H -0.236 -3.958 0.357", "H -1.973 -3.111 -1.096", "H 1.606 -0.711 -0.557", "H -1.177 -1.366 1.015", "H 0.801 -1.098 -3.733", "H -0.475 -1.986 -3.229", "H -1.159 -0.431 -1.640", "H -0.888 0.474 -3.140", "H 0.141 1.737 -1.409", "H 1.478 0.995 -2.322", "H 0.344 0.035 0.293", "H 1.800 0.835 0.076", "H 2.199 2.764 1.367", "H 2.083 1.417 2.128", "H 1.441 -3.116 -0.575", "H 1.307 -2.198 -1.834", "H 0.307 0.183 2.555", "H 1.474 -0.359 3.456"], "the products' complex": ["Ge -2.531 3.215 -0.626", "Ge -3.207 1.101 0.387", "Ge 3.824 -1.630 -0.010", "O -1.760 0.316 1.168", "N 0.390 -1.083 -1.964", "C 0.007 0.333 -2.100", "C 0.825 1.242 -1.193", "N 0.666 0.925 0.234", "O 0.716 -2.527 2.435", "O -0.851 -2.158 0.252", "O -0.929 -0.548 3.649", "H -2.045 3.003 -2.071", "H -3.722 4.195 -0.647", "H -1.389 3.844 0.195", "H -4.219 1.270 1.539", "H -3.765 0.091 -0.642", "H 3.745 -0.555 -1.106", "H 3.304 -1.044 1.316", "H 2.959 -2.838 -0.409", "H 1.149 0.053 0.461", "H 5.285 -2.079 0.171", "H 1.396 -1.193 -2.108", "H -0.060 -1.632 -2.698", "H -1.063 0.424 -1.853", "H 0.131 0.698 -3.137", "H 0.486 2.277 -1.353", "H 1.887 1.199 -1.501", "H -0.867 0.630 0.777", "H 1.115 1.647 0.801", "H 1.590 -2.155 2.241", "H 0.205 -2.429 1.587", "H -1.316 -1.360 0.593", "H -0.330 -1.801 -0.532", "H -0.315 -1.245 3.332", "H -1.308 -0.186 2.814"]}, "run_times": ["search by a learned potential (OrbMol-v2) plus a model of solvation (35 atoms): 894 s on 32 vCPUs (AMD EPYC).", "convergence of saddles, with the descents to their ends, by B3LYP-D4 in C-PCM water, in PySCF, 2 runs (35 atoms): 1,203 to 1,305 s each on 16 vCPUs (AMD EPYC, Intel Xeon).", "relaxation of the lowest candidates by B3LYP-D4 in C-PCM water, in PySCF, 3 runs (35 atoms): 769 to 940 s each on 16 vCPUs (AMD EPYC, Intel Xeon).", "vibrations by B3LYP-D4 in C-PCM water, in PySCF, 5 runs (35 atoms): 1,015 to 1,453 s each on 32 vCPUs (AMD EPYC, Intel Xeon).", "search by a learned potential (OrbMol-v2) plus a model of solvation, 2 runs (11 to 24 atoms): 83 to 1,442 s each on 16 vCPUs (AMD EPYC).", "relaxation of the lowest candidates by B3LYP-D4 in C-PCM water, in PySCF, 4 runs (3 to 11 atoms): 17 to 58 s each on 4 vCPUs (AMD EPYC).", "vibrations by B3LYP-D4 in C-PCM water, in PySCF, 4 runs (3 to 11 atoms): 7 to 227 s each on 4 vCPUs (AMD EPYC).", "relaxation of the lowest candidates by B3LYP-D4 in C-PCM water, in PySCF (24 atoms): 288 s on 8 vCPUs (Intel Xeon).", "vibrations by B3LYP-D4 in C-PCM water, in PySCF (24 atoms): 399 s on 16 vCPUs (AMD EPYC).", "search by a learned potential (OrbMol-v2) plus a model of solvation, 3 runs (3 to 9 atoms): 10 to 26 s each on 4 vCPUs (AMD EPYC).", "def2-TZVPD single points in PySCF, in four functionals in SMD water, and in ωB97M-V also in C-PCM and a vacuum, 5 runs (35 atoms): 764 to 1,126 s each on 8 vCPUs (AMD EPYC, Intel Xeon).", "def2-TZVPD single points in PySCF, in four functionals in SMD water, and in ωB97M-V also in C-PCM and a vacuum, 5 runs (3 to 24 atoms): 18 to 461 s each on 4 vCPUs (AMD EPYC)."]}